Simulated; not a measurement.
{"property": "formation energy and charge levels of a defect in a 2D semiconductor or insulator", "host": "monolayer InSe (GaSe type)", "formula": "InSe", "defect": "I on a site of Se", "symbol": "I_Se", "series": ["Atoms on a site of Se, in monolayer InSe, with what is put in changing", "Monolayers with I on the site of an anion, with the host changing"], "method": "Plane-wave PAW DFT in our DFT code, on a free-standing monolayer that repeats only in its plane, with no symmetry and no vibrations. r²SCAN+rVV10 made 70 rough relaxations in a cell of 36 sites at one k-point, from different sites, remade bonds, random moves and net spins, and from the lowest neutral shapes among 120 relaxations in the learned potential PET-MAD and in another. r²SCAN+rVV10 relaxed the lowest few at each charge in the main cell of 144 sites at Γ, and HSE06, which has no dispersion here, relaxed the lowest few of those, and each charge's shape at the next. r²SCAN+rVV10 also tried HSE06's lowest. rev-vdW-DF2 relaxed only r²SCAN+rVV10's lowest, or failing that HSE06's. Each of these three functionals has its own lattice, which is held. Forces were brought under 0.025 eV/Å. The charges from −2 to +2 were tried. The screened hybrid is a single point on HSE06's structure. It is r²SCAN with a share of exact exchange that follows the sheet's calculated screening, from 14% at short range to 100% at long range. Spin–orbit coupling is only in the values that name it, which are single points with any moment along the normal. Each listed charge's lowest state in the main cell was tested by our DFT code's search for lower electronic states. A charged cell is corrected to a lone defect by our own form of the dielectric-slab correction (after Komsa and others, Phys. Rev. X 4, 031044), with r²SCAN+rVV10's static polarisabilities and the far atoms' potentials.", "lab_check_and_known_error": "This kind missed its lab check for levels, sites and ionisation energies, and passed it for the type of doping. The levels were measured by tunnelling in Mo and W dichalcogenides on substrates, while these sheets are free, and are themselves uncertain by 0.1 to 0.35 eV. With spin–orbit shifts added, HSE06's one-electron levels missed 21 measured depths by 0.30 eV on average (14% of the gap, against a mark of 10%), mostly by being shallower, and ordered 87% of clearly different pairs rightly. Its charge transition levels missed 12 by 0.29 eV (15%), the screened hybrid's by 0.27 (14%), and both ordered only 55% rightly. HSE06 had the measured type of doping in 24 of 26 cases, and the site, shape or spin in 10 of 14, some of them measured on thicker crystals, and two hosts' ionisation energies missed by 3% on average. Before doubtful measurements were set aside those were 25 of 29, 10 of 15 and, for three hosts, 6%. No formation energy was checked against a measurement. In r²SCAN+rVV10, and mostly in Mo and W dichalcogenides, a cell about twice as large moved formation energies and levels by 0.02 eV on average (under 1% of the mean energy or gap), though a shallow carrier's can move by 0.2. In that functional VASP repeated 49 formation energies to 0.02 eV on average (0.7% of their mean size), and 99 levels to under 0.01 eV (0.3% of the gap). In 59 cases from across this kind, a search with three times the starts found an HSE06 state that was over 0.1 eV lower (4% of a typical gap) at 10 of 195 charges, by up to 0.85 eV, though at none in a Mo or W dichalcogenide.", "definitions": "A defect counts as named while its guests stay near their sites and no other atom leaves its own by most of a bond. Other defects of the same atoms, such as swaps, weren't searched in full. Charge transition levels are thermodynamic, between the lowest shapes and spins found at each charge, and include the weakly screened energy of charging a sheet in vacuum. Of the band gaps, only the screened hybrid's and G₀W₀'s have that energy too, so a level just beyond another method's edge (a negative depth) can be inside a free sheet's gap. The screened hybrid's depths can be a few tenths of an eV too large, as its gap is mostly wider than G₀W₀'s and lacks spin–orbit coupling. A substrate or a dielectric would narrow the gap, and make donors and acceptors shallower. A carrier spreads over the cell if its mean weight on the outer half of the atoms is over 60% of that on all. A charge that is only such a carrier isn't counted, and a method that doesn't hold a charge has no value for its levels. A defect that is positive at mid-gap acts as a donor, and one that is negative as an acceptor, while a neutral one may still be a deep trap. There two charges are given where a level lies within 0.1 eV, and a neutral defect's spread carrier counts as given up. The screening length is 2π times the in-plane polarisability. One-electron levels are Kohn–Sham eigenvalues above that method's valence band, aligned by the far atoms with no charge correction. They're among the ten bands on either side of the last filled one, less those that spread over the cell. Without spin or spin–orbit coupling each holds two electrons. HSE06's solid reservoirs have r²SCAN+rVV10's cells, which are scaled to its own minimum unless they hold layers, chains or molecules. In a limit that is rich in one of the host's elements, the monolayer sets the other's, and no further compound is considered. A method in which the monolayer is unstable against its elements has no such limits. Heights count from the bent sheet, and nearest atoms are in Å from the defect's middle, with z along the normal. Moments are Hirshfeld's. A small v is a vacancy.", "notes": ["I_Se(0) is counted, in r²SCAN+rVV10 and the runs that start from it, with another shape. There: One I lies 0.69 Å outwards and 0.32 Å sideways from a site of Se, with 3 In at 2.94 (×2) and 3.32 Å.", "I_Se(0) ended with another shape in rev-vdW-DF2 than it started with.", "At the charge +2, r²SCAN+rVV10 didn't hold a further hole at the defect.", "In r²SCAN+rVV10 the level to the charge -2 lies well inside the conduction band, and isn't listed."], "host_values": {"lattice_constants_Å": {"HSE06": [4.039], "r²SCAN+rVV10": [4.007], "rev-vdW-DF2": [4.049]}, "bonds_in_HSE06_Å": {"In–Se": [2.65], "In–In": [2.8]}, "band_gap_eV": {"HSE06": 2.27, "screened hybrid": 3.18, "r²SCAN+rVV10": 2.07, "rev-vdW-DF2": 1.46, "r²SCAN+rVV10 with spin–orbit coupling": 2.05, "G₀W₀ from r²SCAN, on HSE06's structure": 3.02}, "valence_band_from_the_vacuum_eV": {"HSE06": -6.43, "screened hybrid": -6.95, "r²SCAN+rVV10": -6.27, "rev-vdW-DF2": -6.16, "r²SCAN+rVV10 with spin–orbit coupling": -6.24}, "static_screening_length_in_r²SCAN+rVV10_Å": 40.1, "carriers_trapped_by_the_perfect_sheet": {"about": "In the same cells and methods, the sheet with no defect was searched for a pair of holes or of electrons that traps itself, from joined atoms and broken bonds, and in HSE06 for a single carrier, from a few distortions. A positive depth means that they are lower trapped than in the band, and a negative one that the state is metastable. No barrier to trapping was calculated, and none of this was checked against a measurement.", "states": [{"carriers": "a hole", "structure_in_HSE06": "No bond is made or broken. The largest moment is 0.09 μB, on Se.", "transition": "(+1/0)", "above_the_valence_band_eV": {"HSE06": -0.24, "screened hybrid": 0.2}}, {"carriers": "two holes", "structure_in_HSE06": "One In lies 1.09 Å outwards from a site of In, with 3 Se at 2.52 Å. One In lies 1.09 Å outwards from a site of In, with 3 Se at 2.52 Å. Those two sites are 2.80 Å apart, one above the other.", "transition": "(+2/0)", "above_the_valence_band_eV": {"HSE06": -0.41, "screened hybrid": -0.05, "r²SCAN+rVV10": -0.74}}]}, "formation_energy_eV_per_formula_unit": {"HSE06": -1.29, "r²SCAN+rVV10": -1.2, "rev-vdW-DF2": -0.89}}, "formation_energy_when_neutral_eV": {"caution": "Some of these results are doubtful; see the notes after them.", "from solid I (Cmce) and solid Se (P3_121)": {"HSE06": 1.6, "r²SCAN+rVV10": 1.65, "rev-vdW-DF2": 1.06}, "on the two limits": "They are lower bounds, since a guest's own compounds with the host's elements may form first, which can raise them by several eV.", "In-rich, with I from solid I (Cmce)": {"HSE06": 0.31, "r²SCAN+rVV10": 0.45, "rev-vdW-DF2": 0.17}, "Se-rich, with I from solid I (Cmce)": {"HSE06": 1.6, "r²SCAN+rVV10": 1.65, "rev-vdW-DF2": 1.06}, "notes_on_the_results": {"caution": ["A carrier spreads over the cell, so this value depends on the cell's size. In r²SCAN+rVV10 it moves by +0.02 eV from Γ to the zone's boundary. At the charge 0, r²SCAN+rVV10 has another shape or spin than HSE06, and rev-vdW-DF2 starts from that."]}}, "charge_with_the_Fermi_level_at_mid_gap": {"HSE06": "+1", "screened hybrid": "+1", "r²SCAN+rVV10": "+1", "rev-vdW-DF2": "+1"}, "charges_stable_within_the_gap": {"HSE06": [1, 0, -1], "screened hybrid": [1, -1]}, "charge_transition_levels": [{"transition": "(+1/0)", "caution": "Some of these results are doubtful; see the notes after them.", "from_the_vacuum_eV": {"HSE06": -4.54, "screened hybrid": -4.5, "r²SCAN+rVV10": -4.56, "rev-vdW-DF2": -5.04, "r²SCAN+rVV10 with spin–orbit coupling": -4.56}, "above_the_valence_band_eV": {"HSE06": 1.89, "screened hybrid": 2.44, "r²SCAN+rVV10": 1.71, "rev-vdW-DF2": 1.11, "r²SCAN+rVV10 with spin–orbit coupling": 1.68}, "below_the_conduction_band_eV": {"HSE06": 0.38, "screened hybrid": 0.74, "r²SCAN+rVV10": 0.36, "rev-vdW-DF2": 0.35, "r²SCAN+rVV10 with spin–orbit coupling": 0.36}, "notes_on_the_results": {"caution": ["A carrier spreads over the cell, so this is a shallow, band-like level whose depth is mostly set by the cell's size, above all in the screened hybrid. In r²SCAN+rVV10 it moves by +0.02 eV from Γ to the zone's boundary. At the charge 0, r²SCAN+rVV10 has another shape or spin than HSE06, and rev-vdW-DF2 starts from that. In the screened hybrid the charge 0 is never the lowest (negative U)."]}}, {"transition": "(0/-1)", "caution": "Some of these results are doubtful; see the notes after them.", "from_the_vacuum_eV": {"HSE06": -4.45, "screened hybrid": -4.56, "r²SCAN+rVV10": -4.57, "rev-vdW-DF2": -4.39, "r²SCAN+rVV10 with spin–orbit coupling": -4.57}, "above_the_valence_band_eV": {"HSE06": 1.99, "screened hybrid": 2.39, "r²SCAN+rVV10": 1.7, "rev-vdW-DF2": 1.77, "r²SCAN+rVV10 with spin–orbit coupling": 1.67}, "below_the_conduction_band_eV": {"HSE06": 0.28, "screened hybrid": 0.79, "r²SCAN+rVV10": 0.37, "rev-vdW-DF2": -0.31, "r²SCAN+rVV10 with spin–orbit coupling": 0.37}, "notes_on_the_results": {"caution": ["A carrier spreads over the cell at one of the two charges, so this value depends on the cell's size. In r²SCAN+rVV10 it moves by +0.01 eV from Γ to the zone's boundary. At the charge 0, r²SCAN+rVV10 has another shape or spin than HSE06, and rev-vdW-DF2 starts from that. In the screened hybrid the charge 0 is never the lowest (negative U)."]}}, {"transition": "(+1/-1)", "from_the_vacuum_eV": {"HSE06": -4.5, "screened hybrid": -4.53, "r²SCAN+rVV10": -4.56, "rev-vdW-DF2": -4.72, "r²SCAN+rVV10 with spin–orbit coupling": -4.56}, "above_the_valence_band_eV": {"HSE06": 1.94, "screened hybrid": 2.41, "r²SCAN+rVV10": 1.71, "rev-vdW-DF2": 1.44, "r²SCAN+rVV10 with spin–orbit coupling": 1.68}, "below_the_conduction_band_eV": {"HSE06": 0.33, "screened hybrid": 0.76, "r²SCAN+rVV10": 0.37, "rev-vdW-DF2": 0.02, "r²SCAN+rVV10 with spin–orbit coupling": 0.37}}], "agreement_of_the_methods": "HSE06, r²SCAN+rVV10 and rev-vdW-DF2 agree on the sign of the formation energy from the elements, and span 0.59 eV, or 36% of the largest. HSE06, screened hybrid, r²SCAN+rVV10 and rev-vdW-DF2 agree on its charge at mid-gap. From the vacuum, the 4 functionals' (+1/0) levels span 0.54 eV, or 24% of HSE06's gap. From the vacuum, the 4 functionals' (0/-1) levels span 0.18 eV, or 8% of HSE06's gap. From the vacuum, the 4 functionals' (+1/-1) levels span 0.22 eV, or 10% of HSE06's gap.", "states": [{"charge": 1, "method": "HSE06", "net_spin_μB": 0, "structure": "One I lies 0.15 Å outwards from a site of Se, with 3 In at 2.99 Å.", "Bader_charges_e": ["I -0.43"], "one_electron_levels_in_the_gap_eV": {"HSE06": [], "r²SCAN+rVV10 with spin–orbit coupling": []}, "charge_correction_eV": 0.69, "nearest_atoms": ["I 0.00 0.00 2.77", "In 0.00 -2.61 1.32", "In -2.26 1.31 1.31", "In 2.26 1.31 1.31", "Se -2.04 3.53 2.66", "Se 2.04 3.53 2.66", "Se 2.04 -3.53 2.66", "Se 4.08 0.00 2.66", "Se -4.08 0.00 2.66", "Se -2.04 -3.53 2.66"]}, {"charge": 0, "method": "HSE06", "net_spin_μB": 1, "structure": "One I lies 0.15 Å outwards from a site of Se, with 3 In at 2.99 Å.", "Bader_charges_e": ["I -0.45"], "electrons_spread_over_the_cell": 1, "one_electron_levels_in_the_gap_eV": {"HSE06": [], "r²SCAN+rVV10 with spin–orbit coupling": ["1.50: filled"]}, "nearest_atoms": ["I 0.00 0.00 2.77", "In 0.00 -2.61 1.32", "In -2.26 1.31 1.31", "In 2.26 1.31 1.31", "Se -2.04 3.53 2.66", "Se -4.08 0.00 2.66", "Se -2.04 -3.53 2.66", "Se 2.04 -3.53 2.66", "Se 4.08 0.00 2.66", "Se 2.04 3.53 2.66"], "next_states_found": [{"higher_by_eV": {"HSE06": 0.05}, "net_spin_μB": 1, "structure": "One I lies 0.68 Å outwards and 0.38 Å sideways from a site of Se, with 2 In at 2.94 Å. From it, that site's other neighbours are 1 In at 3.38 Å."}, {"higher_by_eV": {"HSE06": 0.07}, "net_spin_μB": 1, "structure": "One I lies 0.10 Å outwards and 0.06 Å sideways from a site of Se, with 2 In at 2.91 Å. From it, that site's other neighbours are 1 In at 3.53 Å."}]}, {"charge": -1, "method": "HSE06", "net_spin_μB": 0, "structure": "One I lies 1.38 Å outwards and 0.73 Å sideways from a site of Se, with 1 In at 2.82 Å. From it, that site's other neighbours are 2 In at 3.66 Å. Of the host's atoms, these have drawn together: In–In from 4.04 to 2.99 Å.", "Bader_charges_e": ["I -0.51"], "one_electron_levels_in_the_gap_eV": {"HSE06": ["0.06: filled, 65% on Se, 34% on In", "0.17: filled, 64% on Se, 34% on In", "1.08: filled, 56% on In, 33% on Se, 12% on I"], "r²SCAN+rVV10 with spin–orbit coupling": ["0.06 (×2): filled", "0.17 (×2): filled", "1.03 (×2): filled"]}, "charge_correction_eV": 0.7, "nearest_atoms": ["I 0.32 0.18 4.10", "In -0.64 -2.10 1.39", "In -2.13 0.50 1.39", "In 1.73 1.00 1.80", "Se -2.24 3.02 2.59", "Se 1.49 -3.45 2.58", "Se 3.91 -0.18 2.73", "Se 1.80 3.48 2.73", "Se -4.39 -0.26 2.64", "Se -2.42 -3.67 2.64"]}], "lowest_neutral_shapes_of_the_search": [{"method": "r²SCAN+rVV10, roughly, in the small cell", "above_the_lowest_eV": 0.0, "net_spin_μB": 1, "structure": "One I lies 0.06 Å outwards and 0.25 Å sideways from a site of Se, with 3 In at 2.92 (×2) and 3.30 Å."}, {"method": "r²SCAN+rVV10, roughly, in the small cell", "above_the_lowest_eV": 0.02, "net_spin_μB": 1, "structure": "One I lies 0.65 Å outwards and 0.33 Å sideways from a site of Se, with 3 In at 2.93, 2.95 and 3.27 Å."}, {"method": "r²SCAN+rVV10, roughly, in the small cell", "above_the_lowest_eV": 0.03, "net_spin_μB": 1, "structure": "One I lies 0.86 Å outwards and 0.35 Å sideways from a site of Se, with 3 In at 2.90 and 3.20 (×2) Å. Around a taken site of Se, In–In has closed from 4.01 to 3.46 Å."}], "run_times": ["r²SCAN+rVV10 single point in our DFT code (36 atoms): 12 s on 4 vCPUs (AMD EPYC).", "r²SCAN+rVV10 rough relaxations of the search, up to eight in turn, in our DFT code, 16 runs (36 atoms): 47 to 3,561 s each on 4 vCPUs (AMD EPYC, Intel Xeon).", "relaxations with a learned potential, and not DFT (36 atoms): 7 s on one shared H100.", "relaxations with the learned potential PET-MAD, and not DFT (36 atoms): 77 s on 16 vCPUs (AMD EPYC).", "r²SCAN+rVV10 single point in our DFT code, 5 runs (144 atoms): 65 to 135 s each on 16 vCPUs (AMD EPYC, Intel Xeon).", "r²SCAN+rVV10 relaxation in our DFT code, 9 runs (144 atoms): 140 to 1,153 s each on 16 vCPUs (AMD EPYC, Intel Xeon).", "r²SCAN+rVV10 relaxation in our DFT code, in which at least one calculation stopped for want of memory (144 atoms): 349 s on 16 vCPUs (Intel Xeon).", "r²SCAN+rVV10 relaxation in our DFT code (144 atoms): 16 s on one H200.", "HSE06 single point in our DFT code (144 atoms): 15 s on one H200.", "HSE06 relaxation in our DFT code, 6 runs (144 atoms): 13 to 23 s each on one H200.", "HSE06 relaxation in our DFT code (144 atoms): 27 s on one H100.", "HSE06 search for a lower electronic state in our DFT code, 3 runs (144 atoms): 45 to 62 s each on one H200.", "r²SCAN+rVV10 search for a lower electronic state in our DFT code, 3 runs (144 atoms): 186 to 356 s each on 16 vCPUs (AMD EPYC).", "screened hybrid single point in our DFT code (144 atoms): 53 s on one H200.", "screened hybrid single point with a search for a lower electronic state in our DFT code, 3 runs (144 atoms): 71 to 158 s each on one H200.", "rev-vdW-DF2 single point in our DFT code (144 atoms): 48 s on 16 vCPUs (AMD EPYC).", "rev-vdW-DF2 relaxation with a search for a lower electronic state in our DFT code, 3 runs (144 atoms): 82 to 302 s each on 16 vCPUs (AMD EPYC).", "r²SCAN+rVV10 spin–orbit single point in our DFT code (144 atoms): 18 s on one H200.", "r²SCAN+rVV10 spin–orbit single point with a search for a lower electronic state in our DFT code, 3 runs (144 atoms): 16 to 45 s each on one H200.", "HSE06 search for a lower electronic state in our DFT code, in which at least one calculation stopped for want of memory (144 atoms): 2,139 s on 16 vCPUs (Intel Xeon).", "HSE06 search for a lower electronic state in our DFT code (144 atoms): 770 s on 60 vCPUs (AMD EPYC).", "r²SCAN+rVV10 search for a lower electronic state in our DFT code, in which at least one calculation stopped for want of memory (144 atoms): 385 s on 16 vCPUs (Intel Xeon).", "r²SCAN+rVV10 search for a lower electronic state in our DFT code (144 atoms): 15 s on one H200."]}